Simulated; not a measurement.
{"formula": "ThNi5", "space_group": "P6/mmm", "property": "relaxed structure and formation energy", "method": {"name": "r²SCAN", "program": "our DFT code", "known_error": "On magnetic metals in our tests, it missed measured formation enthalpies by 0.08 eV per atom and volumes by 2% on average. Its competing phases and elements may have used one too. Put on one zero, their energies agreed within 0.13 meV per atom in nine of ten, but about one magnetic run in fifty ended in another state."}, "notes": ["A learned potential took the relaxation's first steps, and DFT finished it. No distortion of lower symmetry was looked for, except any that an order of spins or orbitals brings, so the crystal may be unstable against one.", "The values with spin–orbit coupling rest on a further run, with no atom moved and the spins started along c. All the others leave it out. In our tests on ThN and ThTe, the coupling raised the formation energy by 0.01 eV per atom in our DFT code, but by 0.06 and 0.03 in VASP.", "The hull is built from a list of measured and predicted phases of these elements, in the same method. Most of those were relaxed by a learned potential and then loosely by DFT, which in a few left the potential's cell as it was.", "In our tests the cohesive energies of 22 transition metals missed by 0.4 eV per atom on average, and a compound carries its elements' errors in proportion.", "In our tests the cohesive energies of Th to Cm missed by up to 1 eV per atom.", "The states at the Fermi level are averaged over about 0.1 eV.", "A label such as Ni1 counts that element's sites, in the structure's order.", "The formation energy is relative to fcc Th and ferromagnetic fcc Ni.", "Thorium has no stable isotope, so this crystal is radioactive."], "caution": "Some of these results are doubtful; see the notes after them.", "values": {"formation_energy_eV_per_atom": -0.363, "energy_above_hull_meV_per_atom": 0, "cohesive_energy_eV_per_atom": 5.23, "band_gap_eV": 0.0, "states_at_fermi_level_per_eV_per_atom": 0.78, "unenhanced_sommerfeld_coefficient_mJ_per_K2_per_mol_of_atoms": 1.84, "density_g_per_cm3": 10.6, "volume_Å3_per_atom": 13.72, "magnetic_order": "ferromagnetic", "kind_of_order_is_decided_in_this_method": true, "net_moment_μB_per_formula_unit": 1.35, "formation_energy_with_spin_orbit_eV_per_atom": -0.374, "band_gap_with_spin_orbit_eV": 0.0, "states_at_fermi_level_with_spin_orbit_per_eV_per_atom": 0.78, "dimensions_of_bonding": 3, "is_polar": false, "nearest_neighbours_Å": {"Ni–Ni": 2.43, "Th–Ni": 2.83}, "neighbours": {"Th": "18 Ni (6 at 2.83 and 12 at 3.15 Å) and 2 Th at 3.95 Å", "Ni1": "9 Ni (6 at 2.43 and 3 at 2.83 Å) and 3 Th at 2.83 Å", "Ni2": "8 Ni (4 at 2.43 and 4 at 2.45 Å) and 4 Th at 3.15 Å [icosahedron]"}, "lowest_mixture_of_other_formulas": [{"formula": "ThNi4", "space_group": "C2/m", "share_of_atoms": 0.648, "formation_energy_eV_per_atom": -0.361, "structure_is_by_analogy": true}, {"formula": "Th2Ni17", "space_group": "P6_3/mmc", "share_of_atoms": 0.352, "formation_energy_eV_per_atom": -0.209, "structure_is_from": "the Materials Project"}], "energy_above_that_mixture_meV_per_atom": -55}, "measured": ["Measured at an unlisted temperature: a = 4.926 Å and c = 3.985 Å (Palenzona and Cirafici, Journal of the Less-Common Metals 142, 311, 1988; COD 1538952). The relaxed volume is 1.7% smaller.", "The measured enthalpy of formation is −0.361 ± 0.02 eV per atom, by direct synthesis calorimetry, taken here to be of the form with space group P6/mmm (Wang et al., Journal of Alloys and Compounds, 2000).", "A measured enthalpy of formation is usually for about 298 K, and from the elements in their standard states. It includes zero-point motion and the heat that the compound and its elements take up from 0 K, which a calculated formation energy leaves out.", "Measured: Sommerfeld coefficient 6.38 mJ/(K²·mol of atoms) (Haucke compound, polycrystal, low-temperature calorimetry).", "Measured: band gap 0 eV (Haucke compound, a metal, no gap).", "Measured: formation enthalpy -208.8 kJ/mol (high-temperature direct synthesis calorimetry).", "Measured: formation enthalpy -209 kJ/mol (give or take 0.02, by direct synthesis calorimetry).", "Measured: formation enthalpy -208.8 kJ/mol, or -0.3607 eV/atom (high-temperature direct synthesis calorimetry).", "Measured: volume 14.02 Å³/atom (diffraction).", "Measured: volume 13.96 Å³/atom (diffraction)."], "structure": {"cell": {"a": 4.905, "c": 3.951}, "sites": [["Th", "1a", 0, 0, 0], ["Ni", "2c", "1/3", "2/3", 0], ["Ni", "3g", 0.5, 0, 0.5]], "relaxed_in": "r²SCAN", "before_relaxation": {"source": "a measured one from the Crystallography Open Database", "space_group": "P6/mmm", "cell": {"a": 4.926, "c": 3.985}, "sites": [["Th", "1a", 0, 0, 0], ["Ni", "2c", "1/3", "2/3", 0], ["Ni", "3g", 0.5, 0, 0.5]]}}, "notes_on_the_results": {"notes": ["Learned potentials relaxed some other structures of this formula and put them higher, and DFT didn't calculate them. The nearest is in space group F-43m, and is estimated to lie about 135 meV per atom higher.", "The relaxed crystal is itself among the listed phases, one from the Materials Project, and the Materials Project or the COD lists a sample in its space group.", "DFT often gives a metal weak moments that the real one lacks, so this one's may not be real."]}, "run_times": {"relaxation_and_ground_state": ["Our DFT code, r²SCAN single point, 6 runs (6 atoms): from 7 s (640 k-points, light settings) to 22 s (1,300 k-points, spin-polarised) on 4 vCPUs (AMD EPYC), summing to 73 s.", "Our DFT code, r²SCAN relaxation, 2 runs (6 atoms, spin-polarised, 4 steps): 10 s (1,300 k-points) and 11 s (640 k-points) on 16 vCPUs (AMD EPYC).", "Our DFT code, r²SCAN single point, 4 runs (spin-polarised, light settings): from 42 s (6 atoms, 640 k-points) to 2.3 min (12 atoms, 320 k-points) on 4 vCPUs (AMD EPYC), summing to 6.2 min.", "Our DFT code, r²SCAN single point, 4 runs (12 atoms, spin-polarised): from 33 s (650 k-points) to 2.0 min (320 k-points, light settings) on 16 vCPUs (AMD EPYC), summing to 5.1 min.", "Our DFT code, r²SCAN single point with band energies (6 atoms, 1,300 k-points, bands at 234 k-points, spin-polarised): 14 s on 16 vCPUs (AMD EPYC).", "Our DFT code, r²SCAN single point with density of states (6 atoms, 288 k-points, 2,304-point k-mesh for the density of states, spin-polarised): 14 s on 4 vCPUs (AMD EPYC).", "Our DFT code, r²SCAN+SOC single point with density of states (6 atoms, 288 k-points, 2,304-point k-mesh for the density of states): 59 s on 16 vCPUs (AMD EPYC).", "Together these used 2.3 vCPU-hours."]}}